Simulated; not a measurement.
{"formula": "CsMg2Zn2P3", "space_group": "Pmmm", "property": "band gap", "method": {"name": "HSE06, without phonons or spin–orbit coupling, but for the values that name the coupling", "program": "dft", "known_error": "In our tests on 150 semiconductors to which it gave 1 to 4 eV, HSE06 missed the measured gap by 0.3 eV on average, and was up to about 1 eV too narrow in ionic ones."}, "notes": ["Coordinates of k are in the reciprocal axes of the conventional cell."], "values": {"band_gap_eV": 1.79, "gap_type": "indirect, but nearly direct", "valence_top_at": "Γ", "conduction_bottom_at": "zone-boundary point k = (0.5, 0.5, 0)", "least_direct_gap_eV": 1.81, "least_direct_gap_at": "Γ", "band_gap_with_spin_orbit_eV": 1.79}, "structure": {"cell": {"a": 4.092, "b": 4.32, "c": 10.518}, "sites": [["Cs", "1a", 0, 0, 0], ["Mg", "2s", 0.5, 0, 0.3483], ["Zn", "2r", 0, 0.5, 0.345], ["P", "1c", 0, 0, 0.5], ["P", "2t", 0.5, 0.5, 0.2266]], "relaxed_in": "r²SCAN", "starting_structure": "a calculated one from the Open Quantum Materials Database"}, "ground_state": {"method": "r²SCAN", "program": "dft", "energy_above_hull_meV_per_atom": 0, "band_gap_eV": 1.44, "magnetic_order": "none"}, "notes_on_the_results": {"notes": ["Spin–orbit coupling doesn't change the gap in r²SCAN on this structure, and so is taken not to change HSE06's."]}, "run_times": {"this_property": ["HSE06 single point with band energies (8 atoms, 96 k-points, bands at 1 k-point): 16 s on 16 vCPUs (AMD EPYC).", "r²SCAN+SOC single point with band energies (8 atoms, 60 k-points, with a search for the band edges over many further k-points): 5 s on 16 vCPUs (Intel Xeon).", "Together these used 5.6 vCPU-minutes.", "Of these, the runs added for a study of the band edges with spin–orbit coupling (methods run: r²SCAN+SOC) used 80 vCPU-seconds.", "A calculation may also rest on runs that weren't added for it."]}}